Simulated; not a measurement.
{"formula": "YScSn", "space_group": "P4/nmm", "property": "Bader charges", "method": {"name": "r²SCAN, with Bader's analysis of the density", "program": "our DFT code", "known_error": "In our tests on over 100 crystals, our DFT code's and VASP's mean charges of an element differed by 0.01 e in the median, and by about 0.3 e at most, in perchlorates, where our DFT code's match a calculation with all the electrons."}, "notes": ["A Bader charge is not an oxidation state: in a salt it's usually smaller, and in an alloy it also counts how the atoms share the space.", "Our own script averages the atoms' charges, and gives any maximum of the density on a bond between two like atoms of a non-metal or metalloid to those atoms.", "Electrons between the atoms, as in an electride, count as an atom's unless the density has a maximum there.", "The values leave out spin–orbit coupling."], "values": {"mean_charges_e": {"Y": 1.31, "Sc": 1.1, "Sn": -2.41}, "mean_basin_volumes_Å3": {"Y": 20.7, "Sc": 15.5, "Sn": 43.4}}, "structure": {"origin_choice": 2, "cell": {"a": 4.417, "c": 8.152}, "sites": [["Y", "2c", 0.25, 0.25, 0.3453], ["Sc", "2a", 0.75, 0.25, 0], ["Sn", "2c", 0.25, 0.25, 0.7381]], "relaxed_in": "r²SCAN", "starting_structure": "a calculated one from the Open Quantum Materials Database"}, "ground_state": {"method": "r²SCAN", "program": "our DFT code", "energy_above_hull_meV_per_atom": 12, "magnetic_order": "none"}, "notes_on_the_results": {"notes": ["The remaining notes are on the crystal's structure and ground state.", "The crystal lies 12 meV per atom above another structure of this formula, one built by analogy with a form of AcScSn, in space group I4/mmm."]}, "run_times": {"this_property": ["Our DFT code, r²SCAN single point with Bader charges (6 atoms, 512 k-points): 16 s on 4 vCPUs (AMD EPYC)."]}}